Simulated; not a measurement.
{"material": "amorphous In₇₄Mg₂₆ oxide", "nominal_atomic_percent": {"In": 31.22, "Mg": 10.97, "O": 57.81}, "how_its_cells_were_made": "The learned potential PET-MAD-S 1.6 cooled 6 melts of about 100 atoms (starting temperature 3100 to 3600 K) at 72 to 670 K/ps, with its pressure corrected to DFT's, to 45% of their starting temperature, and then to 300 K in a few ps. VASP, in r²SCAN+rVV10 without spin, then relaxed each glass's atoms and volume at 0 K. Springs kept the hot anions from pairing. So fast a quench leaves more disorder than a real glass has, and the composition may really crystallise or unmix.", "cell": "Number 3 of 6. One cell's values scatter about the glass's.", "atoms_in_the_cell": {"In": 30, "Mg": 11, "O": 56}, "structure": {"method": "A learned potential's quench, last relaxed in r²SCAN+rVV10 by our DFT code.", "cubic_cell_side_angstrom": 10.773, "positions_angstrom": {"In": [[1.89, 7.28, 7.16], [1.17, 1.4, 6.58], [2.98, 2.43, 3.74], [3.88, 6.6, 4.07], [7.02, 9.47, 6.73], [5.48, 10.7, 3.42], [6.23, 3.35, 3.4], [0.88, 4.91, 4.62], [1.33, 7.86, 2.1], [2.56, 0.45, 1.16], [3.94, 4.32, 6.22], [8.67, 3.22, 7.0], [0.22, 2.99, 1.56], [8.2, 3.59, 10.75], [7.31, 5.72, 5.5], [10.1, 9.42, 8.24], [8.91, 8.69, 0.25], [5.34, 1.44, 0.56], [5.67, 9.43, 10.02], [10.76, 1.44, 9.62], [7.73, 8.42, 3.21], [2.69, 9.67, 4.77], [9.08, 5.72, 2.24], [3.45, 4.72, 1.46], [3.49, 6.4, 9.66], [5.08, 1.35, 6.58], [0.29, 6.19, 10.35], [5.78, 4.05, 8.7], [7.81, 6.68, 8.63], [10.23, 8.15, 4.93]], "Mg": [[10.73, 0.03, 2.93], [3.08, 10.29, 8.35], [2.89, 2.7, 9.41], [4.78, 7.74, 7.3], [8.25, 0.76, 1.76], [8.72, 0.42, 5.31], [4.59, 8.21, 1.78], [6.29, 6.06, 0.89], [7.66, 1.1, 8.98], [0.95, 4.41, 7.45], [9.47, 2.86, 4.32]], "O": [[4.63, 5.79, 7.9], [1.3, 1.63, 2.72], [8.54, 10.64, 7.44], [1.02, 10.73, 8.18], [7.54, 4.95, 7.44], [9.8, 10.36, 10.04], [4.14, 2.93, 7.77], [2.17, 6.39, 0.68], [8.48, 9.25, 5.04], [2.68, 4.75, 3.42], [6.37, 0.18, 5.34], [7.33, 4.43, 1.9], [3.63, 0.84, 9.95], [2.22, 5.49, 6.18], [3.12, 0.31, 6.43], [3.49, 0.37, 3.54], [7.46, 8.57, 9.36], [9.08, 2.58, 8.97], [4.8, 6.15, 2.17], [1.51, 5.81, 8.74], [3.09, 8.27, 3.07], [1.22, 2.7, 8.28], [9.72, 7.41, 9.31], [0.64, 9.92, 4.6], [3.86, 4.35, 10.23], [10.01, 4.64, 0.46], [6.79, 2.2, 7.49], [7.69, 7.27, 1.43], [9.39, 1.97, 0.76], [4.99, 7.55, 10.69], [0.75, 6.92, 3.95], [4.58, 10.19, 1.22], [6.51, 1.44, 2.44], [5.72, 8.65, 3.4], [4.24, 2.8, 1.98], [1.91, 3.01, 5.44], [10.32, 4.19, 3.15], [0.04, 8.04, 6.87], [6.43, 2.68, 10.13], [3.11, 8.24, 8.54], [8.94, 9.71, 2.1], [3.48, 7.96, 5.77], [7.06, 5.31, 10.01], [1.53, 2.19, 0.13], [5.3, 5.4, 4.96], [7.76, 3.7, 4.84], [10.31, 7.26, 1.27], [9.93, 1.83, 5.99], [6.73, 7.44, 6.78], [6.97, 0.16, 10.67], [10.22, 4.62, 6.22], [1.11, 9.84, 1.54], [4.78, 2.72, 4.9], [5.23, 9.82, 7.94], [8.6, 6.67, 4.13], [9.18, 1.15, 3.51]]}}, "density": {"method": "The volume that VASP's r²SCAN+rVV10 gave after the learned potential's quench.", "known_error": "It was 4% from the measured density (root mean square) in 45 oxide glasses and dense films.", "g_per_cm3": 6.12}, "thermal_conductivity": {"method": "Calculated by the harmonic theory of Allen and Feldman, in r²SCAN+rVV10 without spin, by our plane-wave PAW DFT code. That relaxed the cell's atoms again at its volume, to 0.003 eV/Å, and found its force constants by perturbation theory, at 500 eV and Γ. They were interpolated to 4×4×4 wavevectors, with the long-ranged forces of the Born charges. A mode's diffusivity sums its couplings to the others by the heat flux, and we gave that sum's delta function a Gaussian's standard deviation of 1.1 meV, which is four spacings of the lower half of the modes. The modes have Bose–Einstein statistics, and the structure is frozen at every temperature. Anharmonicity, the long free paths of sound waves, any electrons' heat and a film's interfaces are left out.", "known_error": "It usually reads low, and it failed its check on films. For about 55 bulk oxide glasses at room temperature, it gave a median 0.8 of the measured value, and 0.65 to 1.1 for eight in ten. About a quarter of those were measured as diffusivities, which we multiplied by our own heat capacities. For 19 oxide and nitride films the median was 0.8 too, but that range was 0.5 to 1.6, and it predicted the changes between one laboratory's films no better than assuming none. In–Zn and In–Ga–Zn oxides read 0.45 to 0.75, and no oxide of Hf or Zr could be checked. Other temperatures are nearly unchecked, and the cold values can be much lower still, as Si₃N₄'s was at 100 K.", "at_300_k_w_per_m_k": 0.813, "along_x_y_and_z_at_300_k_w_per_m_k": [0.775, 0.828, 0.837], "by_temperature_w_per_m_k": {"100 K": 0.437, "150 K": 0.586, "200 K": 0.691, "250 K": 0.764, "300 K": 0.813, "400 K": 0.872, "500 K": 0.904, "600 K": 0.923}}, "dielectric_response": {"method": "Perturbation theory in r²SCAN+rVV10 by our DFT code, on a shifted 2×2×2 mesh, with the ions' part from the harmonic modes at Γ. One soft mode can dominate that part in a cell.", "known_error": "These weren't themselves checked against measurements. In 356 oxide cells both constants were a median 2% above those of a method in VASP, whose static constant erred by about 25% against measured oxides. That one was 1.6 to 1.8 times too high for five of nine films with much La or Zr, and only 0.4 to 0.6 of the four highest measured constants, those of Nb₂O₅, SrTa₂O₆, LaLuO₃ and a bismuth borate.", "electronic_dielectric_constant": 4.25, "static_dielectric_constant": 15.3, "mean_born_charges_e": {"In": 3.18, "Mg": 2.06, "O": -2.11}}, "notes_on_the_results": {"remarks": ["3 of the 6 melts showed Bragg peaks at first, and ended amorphous only when cooled again, faster."]}, "run_times": ["r²SCAN+rVV10 relaxation, perturbation theory with a field and Allen–Feldman sums in our DFT code (97 atoms): 499 s on 16 vCPUs (AMD EPYC)."]}